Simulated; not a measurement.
{"formula": "BaGe2O5", "space_group": "Cmce", "property": "point defect", "of": {"defect": "F on O's site", "site": ["O", "8e", 0.25, 0.2536, 0.25]}, "method": {"name": "r²SCAN supercell at one k-point, searched from several starting structures in PBEsol, corrected for its size, and set against HSE06's band edges", "program": "VASP 6.6.1, with our DFT code for the band edges and the permittivity, and pydefect 0.10.1 for the correction", "known_error": "Twenty donors' levels were 0.15 eV from measured ones on average, but the seven deeper than 0.1 eV were 0.4 off and the worst 1.4; formation energies were 0.5 eV off for Schottky and Frenkel pairs, nearly all in halides, and a like calculation of neutral oxygen vacancies was 0.8 eV off."}, "notes": ["The remaining notes are on the crystal's structure and ground state.", "The measured crystal that matches it was made under high pressure, and may be only metastable at normal pressure.", "The gap in r²SCAN is typically 20 to 30% too narrow, by our tests."], "caution": "Some of these results are doubtful; see the notes after them.", "structure": {"cell": {"a": 5.546, "b": 9.874, "c": 14.359}, "sites": [["Ba", "8f", 0, 0.1629, 0.0806], ["Ge", "8f", 0, -0.0041, 0.359], ["Ge", "8f", 0, 0.1721, 0.8176], ["O", "8e", 0.25, 0.2536, 0.25], ["O", "8f", 0, -0.0055, 0.2386], ["O", "8f", 0, 0.1676, 0.3989], ["O", "16g", 0.2437, 0.0903, 0.9063]], "relaxed_in": "r²SCAN", "starting_structure": "a measured one from the Crystallography Open Database"}, "values": {"host_band_gap_eV": 3.91, "stable_charges": [1, 0], "transition_levels": [{"charges": "+1/0", "above_valence_band_eV": 3.88, "below_conduction_band_eV": 0.02, "kind": "shallow donor"}], "formation_energy_with_fermi_level_at_valence_band_top_eV": {"+1": -2.34, "0": 1.54, "-1": 6.11}, "formation_energy_with_fermi_level_in_mid_gap_eV": -0.39, "growth_for_these_energies": {"favours_the_defect": "most", "chemical_potentials_from_elements_at_0_K_eV": {"F": -4.23, "O": -2.81}, "in_equilibrium_with": ["the phases into which the crystal would decompose, in its place", "elemental Ge", "solid BaGe₄O₉ from the Materials Project", "solid BaF₂ from the Materials Project"]}}, "ground_state": {"method": "r²SCAN", "program": "our DFT code", "energy_above_hull_meV_per_atom": 29, "magnetic_order": "none"}, "notes_on_the_results": {"notes": ["Charges from +1 to −1 were calculated, in a supercell of 96 atoms whose images lie 9.7 Å apart. There, at one mean-value k-point, away from Γ, VASP relaxed ten defect structures with PBEsol, and then, with r²SCAN, the best at each charge that the defect held. A relaxation stops, often at its first step in the second functional, once it is predicted to gain under 4 meV more in the first or 8 meV in the second, and that gain is counted. One that runs out of steps may have up to 50 meV left. The size correction (after Kumagai and Oba) uses a static permittivity of 11.1 to 14.9 by axis. Of three sites it is on the one that is lowest at a charge of +1, by 0.67 and 1.06 eV in PBEsol. Its other charges were started only there, and on another site its levels may differ. Of the four sites that O has, only three were calculated.", "Aligned by the mean electrostatic potential, HSE06's valence-band top lies 0.86 eV below r²SCAN's, and its conduction-band bottom 0.31 eV above r²SCAN's, whose gap is 2.74 eV with the supercell's settings. Unless it is said below, a deep level stays put while those edges move, so its depth changes by that edge's shift.", "The level (+1/0) is shallow: no deeper state of its electron was found by a search that began in PBEsol, and a hydrogen-like model with a calculated band mass of 0.32 free-electron masses binds it by roughly 0.024 eV. No negative state was found to be stable in the gap (though the crossing (+1/−1) lies only 0.32 eV inside the conduction band).", "At a charge of +1, it has 2 Ge at 2.00 to 2.04 Å, where O had 2 Ge at 1.84 Å.", "At a charge of −1 it or the atoms near it can rearrange, but the best such structure that was found misses being stable by 0.65 eV where it comes nearest: it has 1 Ge at 1.85 Å, where O had 2 Ge at 1.84 Å (of which 1 Ge is now 2.35 Å away), and lies 0.4 Å off the site.", "These energies put the crystal 29 meV per atom above its competing phases of other formulas, which is within the functional's error, so it is taken as level with them, which narrows the chemical potentials' range or fixes them.", "At a charge of −1 the extra electrons spread widely from each of the search's usual starting structures that settled in PBEsol, whose conduction band lies too low. So three distorted starting structures were relaxed again at a k-point where that band lies 0.78 eV higher. The lowest structure that kept those electrons localised was relaxed in r²SCAN at the usual k-point, and kept them there too.", "F₂ and O₂ are taken as no richer than at 1000 K and 1 bar, and all else is at 0 K. With the Fermi level less than 2.34 eV above the valence-band top its energy is below zero, so it would form until it had pushed the Fermi level back.", "Only the nearest neighbours are listed, so longer bonds may be left out. HSE06 often makes so wide a gap too narrow, by a few tenths of an eV or, in the widest, by over 2 eV, so levels may lie further from one edge or both than is given, and one just inside the true gap may be missed. The edges' error also passes into the formation energies of charged states, and of those with a shallow or localised carrier."]}, "run_times": {"this_property": ["Our DFT code, r²SCAN single point (32 atoms, 32 k-points): 18 s on 4 vCPUs (AMD EPYC).", "Our DFT code, HSE06 single point (32 atoms, 32 k-points): 2.7 min on 16 vCPUs (AMD EPYC).", "Our DFT code, r²SCAN single point with band energies (32 atoms, 54 k-points, bands at 4 k-points): 33 s on 4 vCPUs (AMD EPYC).", "Our DFT code, r²SCAN DFPT Γ-point phonons, permittivity and Born charges with their ground state (32 atoms, 50 k-points, further k-points of its own for the field's response): 3.4 min on 16 vCPUs (AMD EPYC).", "pydefect, finite-size charge corrections, 13 runs: 2 to 4 s each on 4 vCPUs (AMD EPYC), summing to 29 s.", "Its runs, timed or not, include those on the perfect crystal, and any on an element, but not those behind its hull of competing phases."]}}